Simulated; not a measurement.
{"material": "amorphous Si₀.₇Al₀.₃O₁.₅₉N₀.₁₈ on monolayer MoS₂", "family": "amorphous insulators on monolayer channels", "design": {"channel": "MoS2", "host": "Si", "guest": "Al", "share": 0.3, "nitrogen": 0.1}, "what": "one periodic stack of amorphous Si₀.₇Al₀.₃O₁.₅₉N₀.₁₈ and monolayer MoS₂, with two interfaces", "formula": "Al14Mo12H8N8O79S24Si33", "method": "A stack is periodic, with one perfect trigonal prismatic sheet of 12 formula units between the two faces of a film of the insulator. The film was melted and quenched alone by the learned potential PET-MAD, with every mass set to 25 u, and four hydrogens on each face, which extra anions balance (two H₂O in an oxide). Restraints kept it within 21 Å, the anions apart, and each hydrogen on an anion near its face. That potential, with D3's dispersion, laid the sheet on the film and set the stack's height. Then r²SCAN+rVV10 relaxed its atoms for up to about eight steps at Γ, and r²SCAN at one other k-point lined up the sheet and the film's middle by the potentials at their atoms. The insulator's edges are medians over 6 cells of the glass alone, which PET-MAD quenched and r²SCAN relaxed. They are from PBE0 with 1/ε∞ of exact exchange, in one snapshot of PET-MAD's zero-point and 300 K vibrations. The sheet is cut from the 2H crystal, as r²SCAN+rVV10 relaxes that. Its edges are the free sheet's in HSE06, each moved as spin–orbit coupling moves r²SCAN's. The code is our DFT code, but for the crystal, the spin–orbit shifts and the glass's ε∞, which are VASP's.", "check_against_measurements": {"summary": "This method failed its check, against 20 barriers for holes by photoemission on MoS₂ and WS₂ of one or more layers. A change of insulator was 1.31 eV off (root mean square), where 0.5 was allowed and predicting no change gives 1.28. The values were 1.0 eV off, and the worst, one each of TiO₂ and ZnO, 2.5 eV. Three changes of channel on silica were 0.95 eV off, against 0.57. Six conduction edges by internal photoemission were from 0.4 eV too low to 1.4 eV too high. These figures are from before hydrogen was tethered to the anions in the melt. The channel's gap, which the barrier for electrons subtracts, is unchecked, as are the density, the permittivity and the bonds.", "properties": {}}, "caveats": ["The barriers rest on the dipoles of the film's faces, which the potential and the assumed amount of hydrogen set, and the standard errors leave that out. The potential feels no long-range field, and nothing keeps a film unpolarised. So a stack's barriers are for the film's middle, between faces whose own can differ by 2 eV. An insulator that is grown on a sheet may meet it quite differently, and its screening of the sheet's gap isn't included.", "A stack has a gap if r²SCAN gives it over 0.3 eV at its one k-point. The others are averaged in, and the mean is unsound if they are the majority.", "By our own rule, a cell is partly crystallised if its cations' strongest Bragg peak is over half a perfect crystal's. Glassy ones have 0.15 to 0.4 of it, and some lie between.", "The hybrid's gaps of these glasses can miss those of real films by about 2 eV either way. Silica's is 9.9 eV against a measured 8.9 (Afanas'ev and Stesmans, 2000).", "The quick quench leaves defects in some films, such as molecules of water, or silicon with under four anions."], "against_photoemission": "This very pair wasn't compared. In the check's SiO₂ on monolayer MoS₂, the insulator's conduction edge over the channel's valence edge is 1.41 eV above one group's measured value. In the check's SiO₂ on multilayer MoS₂, the insulator's conduction edge over the channel's valence edge is 0.97 eV above one group's measured value. Nitrogen moves the valence edge, and this design may miss by another amount.", "this_stack": {"electron_barrier_ev": 2.7, "hole_barrier_ev": 3.302, "r2scan_gap_at_one_k_point_ev": 2.136}, "mean_of_all_stacks": {"electron_barrier_ev": 2.873, "hole_barrier_ev": 3.122, "percent_with_a_gap": 93.75}, "partly_crystallised": false, "strongest_bragg_peak_of_the_cations": 0.226, "closest_pair_across_without_hydrogen": {"atoms": "S–O", "angstrom": 3.17}, "hydrogens_on_no_anion": 0, "oxygens_with_two_or_more_hydrogens": 1, "silicons_with_under_four_anions": 1, "quench_ps": 13.8, "structure_from_learned_potential": {"lattice_angstrom": [[11.0, 0.0, 0.0], [-5.5, 9.526, 0.0], [0.0, 0.0, 27.669]], "sites_fractional": [["Mo", 0.1705, 0.6686, 0.0539], ["S", 0.8369, 0.334, 0.9976], ["S", 0.8368, 0.3344, 0.11], ["Mo", 0.3365, 0.001, 0.054], ["S", 0.0035, 0.6686, 0.9979], ["S", 0.0027, 0.6672, 0.1098], ["Mo", 0.171, 0.1676, 0.0542], ["S", 0.8386, 0.8361, 0.9985], ["S", 0.8367, 0.8339, 0.1107], ["Mo", 0.3385, 0.5006, 0.0535], ["S", 0.0039, 0.1669, 0.9981], ["S", 0.0044, 0.1683, 0.1106], ["Mo", 0.5032, 0.8338, 0.0541], ["S", 0.1707, 0.5013, 0.9981], ["S", 0.1718, 0.5009, 0.1091], ["Mo", 0.5034, 0.3342, 0.0537], ["S", 0.1702, 0.0011, 0.998], ["S", 0.1708, 0.0017, 0.1106], ["Mo", 0.6709, 0.6681, 0.0539], ["S", 0.3368, 0.3334, 0.9976], ["S", 0.3379, 0.335, 0.11], ["Mo", 0.8373, 0.0008, 0.0546], ["S", 0.5045, 0.6681, 0.9975], ["S", 0.5033, 0.667, 0.11], ["Mo", 0.6705, 0.1677, 0.0537], ["S", 0.337, 0.8349, 0.9978], ["S", 0.3368, 0.8349, 0.1103], ["Mo", 0.8367, 0.5004, 0.0538], ["S", 0.5033, 0.1671, 0.9977], ["S", 0.5043, 0.1683, 0.1093], ["Mo", 0.0039, 0.8352, 0.0544], ["S", 0.6706, 0.5009, 0.9978], ["S", 0.6703, 0.501, 0.11], ["Mo", 0.0028, 0.3334, 0.0539], ["S", 0.6707, 0.0005, 0.998], ["S", 0.6697, 0.0012, 0.1104], ["Al", 0.8718, 0.8019, 0.4396], ["O", 0.3828, 0.9874, 0.772], ["O", 0.3843, 0.056, 0.307], ["Si", 0.7262, 0.8885, 0.3991], ["O", 0.1234, 0.6442, 0.3004], ["Si", 0.7124, 0.3397, 0.3408], ["O", 0.0556, 0.8645, 0.629], ["Si", 0.5205, 0.1085, 0.2714], ["O", 0.2919, 0.3626, 0.5236], ["Si", 0.52, 0.3631, 0.602], ["Al", 0.4654, 0.1395, 0.7338], ["O", 0.3179, 0.7593, 0.2338], ["O", 0.0296, 0.4491, 0.3708], ["O", 0.8864, 0.3688, 0.7559], ["O", 0.7978, 0.098, 0.7665], ["Si", 0.0275, 0.9006, 0.2425], ["O", 0.2005, 0.0865, 0.3629], ["O", 0.0237, 0.6186, 0.8041], ["Si", 0.1438, 0.58, 0.4845], ["Al", 0.4066, 0.9063, 0.4737], ["O", 0.3208, 0.0248, 0.6123], ["O", 0.8871, 0.8878, 0.2291], ["N", 0.1135, 0.355, 0.626], ["Si", 0.4731, 0.8148, 0.257], ["O", 0.2788, 0.0454, 0.7061], ["O", 0.8602, 0.2646, 0.5682], ["O", 0.1169, 0.5366, 0.5393], ["O", 0.4275, 0.3433, 0.6503], ["Al", 0.332, 0.5472, 0.7708], ["Al", 0.0493, 0.5101, 0.7649], ["O", 0.7297, 0.2694, 0.3896], ["O", 0.6608, 0.2294, 0.2969], ["N", 0.0591, 0.8634, 0.4519], ["Si", 0.1513, 0.4328, 0.396], ["O", 0.7961, 0.4748, 0.5416], ["O", 0.5515, 0.9837, 0.2599], ["Si", 0.322, 0.0838, 0.5555], ["O", 0.4206, 0.9091, 0.6787], ["O", 0.3801, 0.7308, 0.7622], ["O", 0.8453, 0.8552, 0.3819], ["O", 0.588, 0.0904, 0.6129], ["O", 0.5688, 0.9274, 0.8314], ["Si", 0.1781, 0.0021, 0.4847], ["Si", 0.0949, 0.7741, 0.8269], ["O", 0.7452, 0.0084, 0.5364], ["O", 0.2514, 0.8104, 0.8439], ["O", 0.0935, 0.1109, 0.6701], ["O", 0.4563, 0.29, 0.7433], ["Si", 0.757, 0.9245, 0.5827], ["Si", 0.5598, 0.7432, 0.4631], ["N", 0.3235, 0.9957, 0.5056], ["O", 0.0682, 0.5397, 0.2125], ["Al", 0.7346, 0.9819, 0.8135], ["O", 0.4513, 0.2401, 0.5624], ["O", 0.8527, 0.4818, 0.3239], ["Si", 0.4365, 0.7251, 0.6015], ["O", 0.9902, 0.5825, 0.4687], ["O", 0.4679, 0.5521, 0.8023], ["N", 0.2393, 0.7402, 0.4556], ["O", 0.1689, 0.5447, 0.7149], ["O", 0.8562, 0.8632, 0.5697], ["O", 0.4786, 0.1641, 0.2236], ["O", 0.013, 0.2043, 0.5152], ["Si", 0.4608, 0.394, 0.3438], ["O", 0.5096, 0.5892, 0.4851], ["O", 0.5611, 0.7673, 0.2232], ["O", 0.6334, 0.1807, 0.722], ["O", 0.4554, 0.7581, 0.312], ["O", 0.7519, 0.044, 0.3935], ["N", 0.1853, 0.1473, 0.4572], ["O", 0.0371, 0.6924, 0.3801], ["O", 0.9883, 0.7877, 0.8649], ["O", 0.1509, 0.0309, 0.2704], ["Si", 0.8522, 0.1688, 0.5203], ["Si", 0.4509, 0.6554, 0.354], ["O", 0.2952, 0.5555, 0.3741], ["O", 0.1643, 0.4639, 0.7997], ["O", 0.0396, 0.4516, 0.8822], ["O", 0.7938, 0.2009, 0.4718], ["Al", 0.999, 0.1836, 0.6518], ["O", 0.7746, 0.6694, 0.8053], ["Si", 0.8119, 0.4972, 0.6013], ["Si", 0.4341, 0.9667, 0.6253], ["Si", 0.2741, 0.1129, 0.3099], ["O", 0.3285, 0.4391, 0.7161], ["Si", 0.9358, 0.7843, 0.5911], ["O", 0.9846, 0.7351, 0.5422], ["N", 0.1644, 0.0743, 0.5428], ["Al", 0.3061, 0.7362, 0.7039], ["N", 0.0698, 0.7781, 0.2269], ["Al", 0.1739, 0.0211, 0.6539], ["O", 0.6023, 0.5463, 0.7158], ["O", 0.54, 0.4963, 0.5707], ["Si", 0.791, 0.2166, 0.7341], ["O", 0.6634, 0.3726, 0.6216], ["Si", 0.2227, 0.9174, 0.7456], ["O", 0.5004, 0.5518, 0.3306], ["O", 0.3594, 0.6514, 0.6533], ["Si", 0.1624, 0.2093, 0.5115], ["Si", 0.694, 0.1358, 0.4233], ["Si", 0.0948, 0.7388, 0.4343], ["Si", 0.8362, 0.7755, 0.8509], ["Si", 0.0115, 0.567, 0.3427], ["O", 0.1195, 0.2751, 0.3868], ["O", 0.3775, 0.3417, 0.395], ["Si", 0.2185, 0.2087, 0.4006], ["O", 0.3792, 0.6021, 0.5629], ["Al", 0.7629, 0.1726, 0.6234], ["O", 0.7392, 0.8508, 0.4602], ["O", 0.3868, 0.8367, 0.5878], ["Si", 0.4571, 0.4026, 0.7064], ["Si", 0.4309, 0.509, 0.5345], ["Si", 0.8814, 0.606, 0.5063], ["O", 0.8349, 0.9178, 0.8368], ["O", 0.6021, 0.3907, 0.3506], ["O", 0.4953, 0.8196, 0.4931], ["O", 0.1126, 0.8957, 0.7868], ["O", 0.8155, 0.6406, 0.6156], ["O", 0.1494, 0.4573, 0.4539], ["O", 0.736, 0.7129, 0.8987], ["N", 0.5547, 0.7542, 0.4005], ["O", 0.3602, 0.2827, 0.3023], ["Al", 0.2294, 0.4705, 0.6704], ["Si", 0.1509, 0.6831, 0.2436], ["Al", 0.6194, 0.5798, 0.7773], ["O", 0.1723, 0.7736, 0.7184], ["O", 0.9418, 0.4883, 0.6213], ["O", 0.5323, 0.0385, 0.4359], ["O", 0.6069, 0.8076, 0.6039], ["Al", 0.0318, 0.4241, 0.5875], ["O", 0.858, 0.2184, 0.6792], ["O", 0.8351, 0.052, 0.6215], ["O", 0.794, 0.639, 0.468], ["Al", 0.4035, 0.8596, 0.8088], ["H", 0.1172, 0.5231, 0.1867], ["H", 0.5263, 0.1741, 0.1934], ["H", 0.6617, 0.8075, 0.2277], ["H", 0.9949, 0.715, 0.2026], ["H", 0.1434, 0.4509, 0.8345], ["H", 0.089, 0.5055, 0.9103], ["H", 0.0147, 0.5115, 0.8638], ["H", 0.736, 0.6349, 0.9142]]}, "structure_after_r2scan": {"lattice_angstrom": [[11.0, 0.0, 0.0], [-5.5, 9.526, 0.0], [0.0, 0.0, 27.669]], "sites_fractional": [["Mo", 0.2035, 0.6772, 0.0512], ["S", 0.8697, 0.3423, 0.9946], ["S", 0.8695, 0.3429, 0.1076], ["Mo", 0.3694, 0.0093, 0.0512], ["S", 0.0369, 0.6767, 0.9944], ["S", 0.0358, 0.6765, 0.107], ["Mo", 0.2033, 0.1767, 0.0512], ["S", 0.8707, 0.8445, 0.9947], ["S", 0.8698, 0.8429, 0.1076], ["Mo", 0.371, 0.5101, 0.0512], ["S", 0.0364, 0.1764, 0.9948], ["S", 0.0366, 0.1765, 0.1077], ["Mo", 0.5364, 0.8428, 0.0512], ["S", 0.2037, 0.5102, 0.9951], ["S", 0.2038, 0.5099, 0.1074], ["Mo", 0.5364, 0.3432, 0.051], ["S", 0.2033, 0.0101, 0.9946], ["S", 0.2027, 0.0097, 0.1077], ["Mo", 0.7037, 0.6772, 0.0508], ["S", 0.3699, 0.3431, 0.9946], ["S", 0.3704, 0.3432, 0.1076], ["Mo", 0.87, 0.0098, 0.0513], ["S", 0.5366, 0.6768, 0.9945], ["S", 0.5374, 0.6766, 0.1075], ["Mo", 0.7036, 0.1761, 0.0511], ["S", 0.3699, 0.8432, 0.9947], ["S", 0.37, 0.8433, 0.1078], ["Mo", 0.87, 0.5093, 0.0508], ["S", 0.5364, 0.1759, 0.9947], ["S", 0.537, 0.1765, 0.1071], ["Mo", 0.0364, 0.8435, 0.0509], ["S", 0.7033, 0.5097, 0.9946], ["S", 0.7036, 0.5102, 0.1073], ["Mo", 0.036, 0.3427, 0.0512], ["S", 0.7033, 0.0093, 0.9947], ["S", 0.7031, 0.0093, 0.1078], ["Al", 0.8647, 0.8015, 0.4397], ["O", 0.375, 0.9855, 0.7732], ["O", 0.3771, 0.0573, 0.3074], ["Si", 0.7178, 0.8878, 0.3996], ["O", 0.1114, 0.6377, 0.3004], ["Si", 0.7014, 0.3371, 0.3408], ["O", 0.0466, 0.865, 0.6296], ["Si", 0.5118, 0.1075, 0.2712], ["O", 0.2822, 0.3623, 0.524], ["Si", 0.5099, 0.3601, 0.6028], ["Al", 0.4578, 0.1388, 0.7357], ["O", 0.3051, 0.7586, 0.2348], ["O", 0.0191, 0.4456, 0.3714], ["O", 0.883, 0.36, 0.7589], ["O", 0.7856, 0.0874, 0.7666], ["Si", 0.0141, 0.8941, 0.2441], ["O", 0.1922, 0.0847, 0.3635], ["O", 0.0183, 0.6144, 0.8054], ["Si", 0.1341, 0.5776, 0.4853], ["Al", 0.3972, 0.903, 0.4744], ["O", 0.3125, 0.0232, 0.6136], ["O", 0.875, 0.8845, 0.2311], ["N", 0.1056, 0.3534, 0.6269], ["Si", 0.4599, 0.8122, 0.2578], ["O", 0.2714, 0.0444, 0.7074], ["O", 0.8518, 0.2627, 0.5686], ["O", 0.1082, 0.5351, 0.5403], ["O", 0.4159, 0.3373, 0.651], ["Al", 0.3293, 0.5487, 0.7714], ["Al", 0.044, 0.5044, 0.7673], ["O", 0.7165, 0.2673, 0.3902], ["O", 0.653, 0.2269, 0.2969], ["N", 0.0517, 0.862, 0.4525], ["Si", 0.1412, 0.4306, 0.3969], ["O", 0.7864, 0.4736, 0.5423], ["O", 0.5407, 0.9813, 0.2597], ["Si", 0.313, 0.0811, 0.5563], ["O", 0.4146, 0.9083, 0.6799], ["O", 0.3737, 0.731, 0.7631], ["O", 0.8376, 0.8555, 0.3823], ["O", 0.5805, 0.0904, 0.6142], ["O", 0.5611, 0.9251, 0.8332], ["Si", 0.1708, 0.001, 0.4853], ["Si", 0.0871, 0.7699, 0.8279], ["O", 0.7356, 0.0066, 0.5371], ["O", 0.244, 0.8084, 0.8451], ["O", 0.0858, 0.11, 0.6719], ["O", 0.4472, 0.2886, 0.7444], ["Si", 0.7492, 0.9236, 0.5834], ["Si", 0.5515, 0.7416, 0.4637], ["N", 0.3147, 0.9925, 0.5067], ["O", 0.0602, 0.5373, 0.2108], ["Al", 0.7252, 0.9753, 0.8147], ["O", 0.4427, 0.2374, 0.5631], ["O", 0.8422, 0.4799, 0.3249], ["Si", 0.4289, 0.7249, 0.6025], ["O", 0.9804, 0.58, 0.4695], ["O", 0.4702, 0.5576, 0.8006], ["N", 0.2302, 0.7371, 0.4564], ["O", 0.1622, 0.5434, 0.7166], ["O", 0.8462, 0.8599, 0.5698], ["O", 0.4698, 0.1637, 0.2236], ["O", 0.0031, 0.2012, 0.5148], ["Si", 0.4493, 0.3924, 0.3433], ["O", 0.5022, 0.588, 0.486], ["O", 0.544, 0.7594, 0.2244], ["O", 0.6264, 0.1808, 0.7245], ["O", 0.4428, 0.7578, 0.3132], ["O", 0.7433, 0.0434, 0.394], ["N", 0.1771, 0.1461, 0.4576], ["O", 0.0284, 0.6896, 0.3808], ["O", 0.9796, 0.7822, 0.8659], ["O", 0.1407, 0.0241, 0.2713], ["Si", 0.8427, 0.1668, 0.5206], ["Si", 0.44, 0.6546, 0.3547], ["O", 0.2853, 0.5549, 0.3758], ["O", 0.1637, 0.4634, 0.8013], ["O", 0.0511, 0.4538, 0.8862], ["O", 0.7834, 0.1988, 0.4722], ["Al", 0.9914, 0.1823, 0.6531], ["O", 0.7751, 0.6725, 0.8026], ["Si", 0.8024, 0.4953, 0.6021], ["Si", 0.4268, 0.9663, 0.6267], ["Si", 0.264, 0.1107, 0.3102], ["O", 0.3224, 0.4394, 0.7166], ["Si", 0.927, 0.7827, 0.5918], ["O", 0.9762, 0.7329, 0.5431], ["N", 0.1567, 0.0737, 0.5431], ["Al", 0.2988, 0.7356, 0.705], ["N", 0.0517, 0.7686, 0.228], ["Al", 0.166, 0.0199, 0.6554], ["O", 0.5965, 0.543, 0.7138], ["O", 0.5295, 0.4939, 0.5719], ["Si", 0.7827, 0.2108, 0.7356], ["O", 0.6538, 0.3715, 0.6225], ["Si", 0.2154, 0.9155, 0.7467], ["O", 0.4878, 0.5503, 0.3306], ["O", 0.3506, 0.651, 0.6541], ["Si", 0.1538, 0.2081, 0.512], ["Si", 0.6835, 0.1338, 0.4237], ["Si", 0.0865, 0.7366, 0.435], ["Si", 0.8288, 0.7706, 0.8507], ["Si", 0.0012, 0.5636, 0.3434], ["O", 0.1108, 0.2735, 0.3872], ["O", 0.3688, 0.3402, 0.3949], ["Si", 0.21, 0.2073, 0.401], ["O", 0.3715, 0.6022, 0.5637], ["Al", 0.7557, 0.1715, 0.624], ["O", 0.7309, 0.85, 0.4606], ["O", 0.3796, 0.8369, 0.5888], ["Si", 0.4485, 0.3998, 0.7068], ["Si", 0.422, 0.5079, 0.5353], ["Si", 0.8723, 0.6047, 0.507], ["O", 0.827, 0.9139, 0.8386], ["O", 0.5905, 0.3881, 0.3489], ["O", 0.487, 0.8174, 0.4942], ["O", 0.1046, 0.8916, 0.7879], ["O", 0.8073, 0.6392, 0.6166], ["O", 0.1381, 0.4537, 0.4549], ["O", 0.722, 0.6988, 0.8962], ["N", 0.5464, 0.7527, 0.401], ["O", 0.3466, 0.2805, 0.3022], ["Al", 0.2206, 0.4698, 0.6714], ["Si", 0.1377, 0.6781, 0.2436], ["Al", 0.6201, 0.586, 0.7744], ["O", 0.1653, 0.7735, 0.7184], ["O", 0.9311, 0.4839, 0.6221], ["O", 0.5219, 0.0346, 0.4362], ["O", 0.5993, 0.8072, 0.6053], ["Al", 0.0233, 0.4223, 0.5884], ["O", 0.8483, 0.2144, 0.6803], ["O", 0.8293, 0.0517, 0.6218], ["O", 0.7865, 0.6391, 0.4684], ["Al", 0.3963, 0.8583, 0.8103], ["H", 0.1174, 0.5134, 0.1911], ["H", 0.5176, 0.1757, 0.1932], ["H", 0.6448, 0.7992, 0.2277], ["H", 0.9753, 0.7052, 0.2042], ["H", 0.145, 0.4511, 0.8363], ["H", 0.1096, 0.5103, 0.9125], ["H", 0.0188, 0.5111, 0.8702], ["H", 0.7212, 0.6197, 0.9113]]}, "definitions": "The barrier for holes is the channel's valence edge less the insulator's, and that for electrons is the insulator's conduction edge less the channel's. By our own rule, the glass's valence edge passes over one filled level for every 20 anions, which in oxides usually puts it 0.2 to 0.7 eV under the highest, and with nitrogen can put it further. Its conduction edge passes over up to as many empty levels that are spread over fewer than ten atoms.", "run_times": ["r²SCAN and HSE06 on the channel in our DFT code, 2 runs (3 to 12 atoms): 8 to 30 s each on 16 vCPUs (AMD EPYC, Intel Xeon).", "melt, quench and vibrations of the glass with PET-MAD, 6 runs (119 atoms): 1,341 to 2,160 s each on 4 vCPUs (AMD EPYC, Intel Xeon).", "r²SCAN relaxation of the glass in our DFT code, 6 runs (119 atoms): 107 to 405 s each on 16 vCPUs (AMD EPYC, Intel Xeon).", "levels of the glass in our DFT code, once with HSE06 and twice with dielectric-dependent PBE0, 6 runs (119 atoms): 224 to 442 s each on 16 vCPUs (AMD EPYC, Intel Xeon).", "melt and quench of the film with PET-MAD, 16 runs (142 atoms): 2,195 to 3,516 s each on 4 vCPUs (AMD EPYC).", "relaxation of the sheet on the film with PET-MAD and D3, 16 runs (178 atoms): 545 to 875 s each on 4 vCPUs (AMD EPYC).", "r²SCAN+rVV10 relaxation of the stack in our DFT code, 16 runs (178 atoms): 58 to 179 s each on 16 vCPUs (AMD EPYC, Intel Xeon)."]}